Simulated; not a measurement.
{"formula": "Tl2AcSbTe4", "space_group": "P2/m", "property": "effective masses", "method": {"name": "r²SCAN+rVV10 without spin–orbit coupling or phonons, as the bare bands' conductivity masses, averaged over each edge's carriers at 300 K", "program": "The DFT code and BoltzTraP2 26.3.1", "known_error": "Without spin–orbit coupling, masses in compounds of Tl, Pb, Bi, Po or At can be far off, and in our tests on two lead chalcogenides were about four times the measured ones or more."}, "notes": ["A carrier's mass is the harmonic mean over directions.", "The distance to the next band is the least at one k-point, among the states within 0.1 eV of the edge.", "Spin–orbit coupling on its heavy atoms can change the masses markedly.", "Coordinates of k are in the reciprocal axes of the conventional cell.", "The remaining notes are on the crystal's structure and ground state.", "Without spin–orbit coupling, a narrow gap in r²SCAN+rVV10 of a compound of Sb, Te, Hg or Tl can be too wide as well as too narrow.", "With spin–orbit coupling a gap in r²SCAN+rVV10 is usually too narrow, so it needn't be nearer the real one than the gap without."], "structure": {"cell": {"a": 8.042, "b": 4.609, "c": 8.371, "beta": 108.44}, "sites": [["Tl", "1a", 0, 0, 0], ["Tl", "1e", 0.5, 0.5, 0], ["Ac", "1f", 0, 0.5, 0.5], ["Sb", "1g", 0.5, 0, 0.5], ["Te", "2m", 0.2594, 0, 0.7295], ["Te", "2n", 0.2759, 0.5, 0.2796]], "relaxed_in": "r²SCAN+rVV10", "starting_structure": "a calculated one from the Alexandria database"}, "values": {"electron_mass_mₑ": 0.17, "electron_masses_by_direction_mₑ": {"along b": 0.098, "at 4° from [101]": 0.16, "at 7° from [10−1]": 0.88}, "electron_density_of_states_mass_mₑ": 0.22, "effective_density_of_conduction_states_at_300_K_per_cm3": 2.6e+18, "conduction_bottom_at": "Γ", "distance_to_the_next_conduction_band_eV": 0.16, "hole_mass_mₑ": 0.29, "hole_masses_by_direction_mₑ": {"at 3° from the normal to the ab plane": 0.25, "along b": 0.3, "at 3° from a": 0.34}, "hole_density_of_states_mass_mₑ": 0.28, "effective_density_of_valence_states_at_300_K_per_cm3": 3.6e+18, "valence_top_at": "zone-boundary point k = (0, 0, 0.5)", "distance_to_the_next_valence_band_eV": 0.95}, "ground_state": {"method": "r²SCAN+rVV10", "program": "dft", "energy_above_hull_meV_per_atom": 56, "magnetic_order": "none"}, "run_times": {"this_property": ["r²SCAN+rVV10 single point with band energies, 5 runs (8 atoms, 80 k-points): from 28 s (bands at 63 k-points) to 50 s (bands at 320 k-points) on 16 vCPUs (Intel Xeon), summing to 3.3 min.", "r²SCAN+rVV10 single point with band energies (8 atoms, 80 k-points, bands at 30 k-points): 58 s on 4 vCPUs (Intel Xeon).", "BoltzTraP2, band interpolation and Boltzmann transport (8 atoms, 3 bands, 614 irreducible k-points): 24 s on 4 vCPUs (Intel Xeon).", "Together these used 58 vCPU-minutes."]}}